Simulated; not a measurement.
{"formula": "Np2PuS6", "space_group": "Immm", "property": "relaxed structure and formation energy", "method": {"name": "r²SCAN", "program": "dft", "known_error": "On compounds of Pa to Cm in our tests, with or without rVV10, it missed over 50 measured formation enthalpies by 0.07 to 0.08 eV per atom and 147 volumes by 2.2% on average."}, "notes": ["A learned potential took the relaxation's first steps, and DFT finished it. No distortion of lower symmetry was looked for, except any that an order of spins or orbitals brings, so the crystal may be unstable against one.", "The values with spin–orbit coupling rest on a further run, with no atom moved and the spins started along c. All the others leave it out. With Pa to Cm we haven't tested the coupling's effect on the formation energy against measurement, and it can differ much between functionals and between programs.", "The hull is built from a list of measured and predicted phases of these elements, in the same method. Most of those were relaxed by a learned potential and then loosely by DFT, which in a few left the potential's cell as it was.", "In our tests the cohesive energies of Th to Cm missed by up to 1 eV per atom.", "The density takes Pu's mass number as 244.", "A label such as S1 counts that element's sites, in the structure's order.", "Our list of phases has no other structure of this formula, so none was compared.", "A partly filled 5f shell has several states in r²SCAN, and a calculation can end in one that is up to 0.1 eV per atom above the lowest, with another gap and another ranking of the magnetic orders.", "The moments on neptunium and plutonium are the spins alone, without the orbital moment, which opposes the spin and is usually as large or larger. The real moments on neptunium and plutonium, and their order, may be quite different, or they may vanish. With five 5f electrons plutonium's real moment is about 1 μB at most, and with six it is zero, so a larger spin here doesn't mean a larger real moment.", "Neptunium and plutonium have no stable isotopes, so this crystal is radioactive.", "Its two gaps alone don't show whether spin–orbit coupling has inverted the bands.", "r²SCAN can choose the wrong magnetic order, or give one to a crystal that really has none."], "caution": "Some of these results are doubtful; see the notes after them.", "values": {"formation_energy_eV_per_atom": -1.848, "energy_above_hull_meV_per_atom": 26, "cohesive_energy_eV_per_atom": 5.15, "band_gap_eV": 0.2, "gap_is_direct": false, "least_direct_gap_eV": 0.43, "density_g_per_cm3": 7.38, "volume_Å3_per_atom": 22.78, "magnetic_order": "ferromagnetic", "kind_of_order_is_decided_in_this_method": true, "net_moment_μB_per_formula_unit": 10.0, "formation_energy_with_spin_orbit_eV_per_atom": -1.843, "band_gap_with_spin_orbit_eV": 0.34, "dimensions_of_bonding": 3, "is_polar": false, "nearest_neighbours_Å": {"Np–S": 2.8, "Pu–S": 2.81}, "neighbours": {"Np": "8 S (6 at 2.80 and 2 at 2.82 Å) [NpS₈ cube]", "Pu": "8 S (4 at 2.81 and 4 at 2.82 Å) [PuS₈ cube]", "S1": "2 Np at 2.80 Å and 2 Pu at 2.82 Å", "S2": "3 Np (2 at 2.80 and 1 at 2.82 Å) and 1 Pu at 2.81 Å"}, "lowest_mixture_of_other_formulas": [{"formula": "NpPu2S5", "space_group": "Pnma", "share_of_atoms": 0.444, "formation_energy_eV_per_atom": -2.076, "structure_is_by_analogy": true}, {"formula": "NpS3", "space_group": "P2_1/m", "share_of_atoms": 0.333, "formation_energy_eV_per_atom": -1.451, "structure_is_by_analogy": true}, {"formula": "Np3S5", "space_group": "Pnma", "share_of_atoms": 0.222, "formation_energy_eV_per_atom": -2.105, "structure_is_from": "the Materials Project"}], "energy_above_that_mixture_meV_per_atom": 26}, "structure": {"cell": {"a": 4.545, "b": 6.535, "c": 13.806}, "sites": [["Np", "4i", 0, 0, 0.3334], ["Pu", "2a", 0, 0, 0], ["S", "4h", 0, 0.2454, 0.5], ["S", "8l", 0, 0.2486, 0.1664]], "relaxed_in": "r²SCAN", "before_relaxation": {"source": "a calculated one from the Alexandria database", "left_out_as_compressed": true, "compared_with": "the relaxed cell, which is over 3% larger"}}, "notes_on_the_results": {"notes": ["Through its 8 S, Np shares edges with 7 Np and 5 Pu. Through its 8 S, Pu shares edges with 10 Np and 2 Pu.", "The formation energy is relative to α-Np, distorted δ-Pu (not its usual form, antiferromagnetic in r²SCAN, unlike the real metal) and orthorhombic S₈.", "The gap depends on the magnetic order: on the k-points of the final runs in r²SCAN, an order with opposed spins at +1.3 meV per Np or Pu atom has a gap about 0.6 eV wider than the given order's.", "The band gap is indirect, from the zone-boundary point k = (0, 0, 1) to the zone-boundary point k = (0.5, 0, 0.5). Both edges of the gap belong to the majority spin. The least direct gap within one spin lies at a point near k = (0, 0, 0.53). r²SCAN puts the filled 5f levels of neptunium and plutonium too high and the empty ones too low, so the real gap may be much wider than r²SCAN's. Here k is in the reciprocal axes of the conventional cell.", "A run with spin–orbit coupling can settle in several states, so it was started both afresh and from the saved density of a run without the coupling. The start from the density gives the values with the coupling, since it ended 22 meV per Np or Pu atom below the fresh start, which had a gap of 0.07 eV. These starts can't rule out a still lower state. Each run that read the density was on the DFT code, and its time includes a repeat of the run that saved it."]}, "run_times": {"relaxation_and_ground_state": ["The learned potential PET-OMat, first guess at the structure, which DFT may not use (9 atoms): 8 s on 4 vCPUs (AMD EPYC).", "r²SCAN single point, 7 runs (9 atoms, spin-polarised): from 24 s to 2.2 min (both of those: 120 k-points, light settings) on 4 vCPUs, summing to 8.5 min.", "r²SCAN single point, 12 runs (spin-polarised): from 21 s (18 atoms, 60 k-points, light settings) to 3.0 min (18 atoms, 144 k-points) on 16 vCPUs, summing to 12 min.", "r²SCAN relaxation, 3 runs (spin-polarised): from 1.8 min (9 atoms, 120 k-points, 7 steps) to 6.2 min (18 atoms, 144 k-points, 7 steps) on 16 vCPUs, summing to 12 min.", "r²SCAN single point with band energies, 3 runs (9 atoms, 288 k-points, spin-polarised): from 34 s (bands at 7 k-points) to 57 s (bands at 117 k-points) on 16 vCPUs, summing to 2.3 min.", "r²SCAN single point with band energies (9 atoms, 64 k-points, bands at 16 k-points, spin-polarised): 76 s on 4 vCPUs (Intel Xeon).", "r²SCAN+SOC single point with band energies, 2 runs (9 atoms, 64 k-points): 1.9 min (bands at 16 k-points) and 3.6 min (with a search for the band edges over many further k-points) on 16 vCPUs (Intel Xeon).", "r²SCAN+SOC single point with band energies, 2 runs (9 atoms, 64 k-points): 6.3 min (bands at 16 k-points) and 19 min (with a search for the band edges over many further k-points) on 4 vCPUs (Intel Xeon).", "Together these used 11 vCPU-hours."]}}